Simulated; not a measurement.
{"formula": "Ba2SrAu", "space_group": "Cmcm", "property": "magnetic ground state among collinear orders", "method": {"name": "r²SCAN", "program": "dft", "known_error": "On metals with no moment on V to Ni or in an f shell in our tests, it told rightly whether a magnet has a net moment or is an antiferromagnet in 4 of 7, gave moments to 7 of 18 that have no magnetic order, and made weak magnets' moments several times too large. Its competing phases and elements may have used any of our builds. Put on one zero, their energies agreed within 0.13 meV per atom in nine of ten, but about one magnetic run in fifty ended in another state."}, "notes": ["The values with spin–orbit coupling rest on a further run, with no atom moved and the spins started along c. All the others leave it out.", "The polarisation is averaged over about 0.1 eV.", "r²SCAN can give a metal moments that are too large, or that the real one lacks, and can choose the wrong order."], "caution": "Some of these results are doubtful; see the notes after them.", "structure": {"cell": {"a": 4.417, "b": 14.663, "c": 11.398}, "sites": [["Ba", "8f", 0, 0.1405, 0.0747], ["Sr", "4c", 0, 0.4054, 0.25], ["Au", "4c", 0, 0.7515, 0.25]], "relaxed_in": "r²SCAN", "starting_structure": "a calculated one from the Alexandria database"}, "values": {"magnetic_order": "ferromagnetic", "kind_of_order_is_decided_in_this_method": false, "net_moment_μB_per_formula_unit": 0.35, "magnetisation_T": 0.022, "spin_polarisation_at_fermi_level_percent": 26, "with_spin_orbit": {"net_spin_moment_μB_per_formula_unit": 0.31}, "without_it_on_the_same_k_points": {"net_spin_moment_μB_per_formula_unit": 0.29}, "list_of_orders": [{"order": "parallel spins", "energy_meV_per_magnetic_atom": 0}, {"order": "no moments", "energy_meV_per_magnetic_atom": 43}]}, "ground_state": {"method": "r²SCAN", "program": "dft", "energy_above_hull_meV_per_atom": 24}, "notes_on_the_results": {"notes": ["By their coarse meshes of k-points, the list's energies can be several meV off.", "Another structure of this formula, one from Alexandria in space group Pnna, lies 12 meV per atom below the crystal.", "The magnetic order is undecided, since no order with opposed spins was tried. The values are for parallel spins. The moment lies between the atoms.", "This is the lowest state found from two collinear starts. The list's distances and energies, per Au, are from rougher runs with fewer k-points, on the structure relaxed from parallel spins. With the two compared states relaxed and with the full k-points, the best other state lies 38 meV per Au higher. Most of the moment lies outside the spheres of the atoms that count as magnetic, so these energies aren't couplings between those atoms' spins."]}}